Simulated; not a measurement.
{"formula": "Nb2O5", "space_group": "C2/c", "property": "point defect", "of": {"defect": "Nb vacancy"}, "method": {"name": "r²SCAN supercell at one k-point, searched from several starting structures in PBEsol, relaxed in VASP, given its energies by single points in our DFT code, corrected for its size, and set against HSE06's band edges, with VASP's changes of energy in a larger supercell of 168 atoms", "program": "VASP 6.6.1 for the supercells' structures, with our DFT code for their energies, our DFT code for the band edges and the permittivity, and pydefect 0.10.1 for the correction", "known_error": "This sort of defect wasn't checked systematically, but donors' levels deeper than 0.1 eV were 0.4 eV from measured ones on average, and anion vacancies' 0.6 eV; formation energies were 0.5 eV off for Schottky and Frenkel pairs, nearly all in halides, and a like calculation of neutral oxygen vacancies was 0.8 eV off; those tests had no larger supercell. All those tests but the oxygen vacancies' had VASP's energies for the supercells, and not our DFT code's. The cells weren't relaxed again in our DFT code, which would usually change the energies only slightly. A capture's relaxation and emission peak are more sensitive to that."}, "notes": ["Charges from +3 to −5 were calculated, in a supercell of 70 atoms whose images lie 9.7 Å apart. There, at one mean-value k-point, away from Γ, VASP relaxed 94 defect structures with PBEsol, and then, with r²SCAN, the best at each charge that the defect held. A relaxation stops, often at its first step in the second functional, once it is predicted to gain under 4 meV more in the first or 8 meV in the second, and that gain is counted. One that runs out of steps may have up to 50 meV left. The size correction (after Kumagai and Oba) uses a static permittivity of 17 to 58 by axis.", "The remaining notes are on the crystal's structure and ground state.", "In a wide-gap oxide of Ti, V, Nb, Ta, Mo or W, the gap in r²SCAN is typically 0 to 15% below the measured edge of absorption, by our tests."], "caution": "Some of these results are doubtful; see the notes after them.", "structure": {"cell": {"a": 12.795, "b": 4.893, "c": 5.579, "beta": 104.56}, "sites": [["Nb", "8f", 0.1403, 0.2423, 0.251], ["O", "4e", 0, 0.1058, 0.25], ["O", "8f", 0.1099, 0.4453, 0.9733], ["O", "8f", 0.2055, 0.07, 0.6281]], "relaxed_in": "r²SCAN", "starting_structure": "a measured one from the Crystallography Open Database"}, "values": {"host_band_gap_eV": 4.07, "stable_charges": [3, 2, 0, -1, -5], "transition_levels": [{"charges": "+3/+2", "above_valence_band_eV": 1.13, "below_conduction_band_eV": 2.94}, {"charges": "+2/0", "above_valence_band_eV": 1.36, "below_conduction_band_eV": 2.71}, {"charges": "0/-1", "above_valence_band_eV": 1.46, "below_conduction_band_eV": 2.6}, {"charges": "-1/-5", "above_valence_band_eV": 2.23, "below_conduction_band_eV": 1.84}], "formation_energy_with_fermi_level_at_valence_band_top_eV": {"+3": 2.79, "+2": 3.92, "+1": 5.47, "0": 6.64, "-1": 8.1, "-2": 10.76, "-3": 13.26, "-5": 17.02}, "formation_energy_with_fermi_level_in_mid_gap_eV": 6.07, "growth_for_these_energies": {"favours_the_defect": "most", "chemical_potentials_from_elements_at_0_K_eV": {"Nb": -7.36}, "in_equilibrium_with": ["O₂ gas at 1000 K and 1 bar"]}, "opposite_growth": {"chemical_potentials_from_elements_at_0_K_eV": {"Nb": -2.12}, "in_equilibrium_with": ["solid Nb₁₂O₂₉ from the Materials Project"], "adds_to_formation_energy_eV": 5.24}, "unpaired_electrons": {"+3": 0, "+2": 3, "0": 1, "-1": 2, "-5": 0}, "capture_of_a_carrier": {"charge_before": 2, "captures": "electron", "zero_phonon_line_eV": 2.52, "relaxation_energy_eV": 1.22, "mean_phonon_energy_meV": 64, "huang_rhys_factor": 19.0, "classical_barrier_to_nonradiative_capture_eV": 0.35, "emission_peak_if_radiative_eV": 1.3, "emission_width_at_300_K_eV": 0.72}}, "ground_state": {"method": "r²SCAN", "program": "our DFT code", "energy_above_hull_meV_per_atom": 0, "magnetic_order": "none"}, "notes_on_the_results": {"notes": ["Aligned by the mean electrostatic potential, HSE06's valence-band top lies 0.70 eV below r²SCAN's, and its conduction-band bottom 0.35 eV above r²SCAN's, whose gap is 3.02 eV with the supercell's settings. Unless it is said below, a deep level stays put while those edges move, so its depth changes by that edge's shift.", "The formation energies and levels are from single points in our DFT code with r²SCAN, at the same k-point, on the structures that VASP relaxed: the perfect cell's and the defect's at charges of +3, +2, +1, 0, −1, −2, −3 and −5, and also as the trapped hole distorts it. The elements' energies are our DFT code's too, as the chemical potentials are. The structures, the spins, the orbitals that decide which states count, the changes in the larger supercell and the relaxation that follows a capture are VASP's. So are r²SCAN's own gap and band edges above.", "With r²SCAN, VASP also relaxed the states that are stable or nearly so in a larger supercell, of 168 atoms whose images lie 12.8 Å apart, and corrected them likewise. That changed their energies by +0.43 eV at +3, +0.26 eV at +2, +0.10 eV at +1, +0.04 eV at 0, +0.05 eV at −1, +0.11 eV at −2, +0.22 eV at −3 and +0.53 eV at −5. The results include those changes, while the structures, the relaxation that follows a capture and any other state's energy are the first cell's. Counting from the valence-band top, the first cell alone gave (+3/+2) at 1.29 eV; (+2/−1) at 1.47 eV; (−1/−5) at 2.11 eV. A still larger cell might move (+3/+2), (+2/0) and (−1/−5) by up to as much again, either way.", "The level (+2/0) takes more than one electron at once (negative U), and there the charge +1 lies 0.19 eV higher. The level (−1/−5) takes more than one electron at once (negative U), and there the charge −2 lies 0.43 eV higher, −3 lies 0.70 eV higher and −4 lies 1.12 eV higher with its hole self-trapped (and its self-interaction taken out).", "At a charge of −5, its 5 nearest O (at first 1.80 to 2.13 Å away) move about 0.15 Å outwards. At a charge of −1, with two unpaired electrons and 94% of the atoms' spin on two O, one O atom nearby moves 1.4 Å towards the site, and then has 1 O at 1.24 Å. At a charge of 0, with one unpaired electron and 91% of the atoms' spin on three O, one O atom nearby moves 2.1 Å, into the empty site, and then has 2 O at 1.36 Å. At a charge of +2, with three unpaired electrons and 77% of the atoms' spin on three O, one O atom nearby moves 1.8 Å, into the empty site, and then has 1 O at 1.23 Å, and 4 atoms have between them formed 2 O–O bonds of 1.23 to 1.32 Å. At a charge of +3, one O atom nearby moves 1.7 Å, into the empty site, and then has 1 O at 1.25 Å, while 2 other O atoms move 0.9 to 1.4 Å, and 5 atoms have between them formed 3 O–O bonds of 1.25 to 1.56 Å.", "At a charge of −3 it or the atoms near it can rearrange, but the best such structure that was found misses being stable by 0.70 eV where it comes nearest: one O atom nearby moves 1.8 Å, and then has 1 O at 1.46 Å.", "At a charge of +2 the defect can capture an electron from the conduction-band bottom, which frees 2.52 eV. The atoms then move, and give 1.22 eV to phonons, so the emission peaks at 1.30 eV. Of that relaxation, 0.22 eV is the correction for the cell's size, mostly for the ions' polarisation beyond it. The motion and its forces are only those within the cell. By the forces that set off that motion, the phonons' mean energy is 64 meV, and so the Huang–Rhys factor is 19. That makes the band 0.66 eV wide at half its height in the cold, and 0.72 eV at 300 K. The two states' parabolas cross 0.35 eV up, which is the classical barrier to capture without light. Any error in HSE06's gap passes into these energies. This capture is at the level (+2/+1), 1.55 eV above the valence-band top and 2.52 eV below the conduction-band bottom. That isn't among the levels above, since the state at a charge of +1 misses being stable by 0.19 eV where it comes nearest. In that state, with two unpaired electrons and 90% of the atoms' spin on two O, one O atom nearby moves 1.9 Å, into the empty site, and then has 1 O at 1.23 Å, and 4 atoms have between them formed 2 O–O bonds of 1.23 to 1.42 Å. Stiff modes rule the phonons' mean energy, so the Huang–Rhys factor is a lower bound. In our tests in GaN, this method's emission peaks were 0.15 to 0.9 eV too low.", "At a charge of −3 or above, the vacancy's holes can bond the anions around it in many ways. So further starting structures brought those anions together, or moved one towards the empty site. The most promising new structures, if any, were also relaxed in r²SCAN, and count where it finds them clearly lower. A still lower one isn't ruled out. At a charge of −5 the correction for the cell's size is 1.9 eV. It takes the charge as a point, and hasn't been tested here at so high a charge, so what rests on that state is less sure than usual.", "With the Fermi level at the valence-band top, the formation energy is 15.91 eV at a charge of −4. By these runs that charge is never stable.", "O₂ is taken as no richer than at 1000 K and 1 bar, and all else is at 0 K. With the Fermi level less than 0.67 eV below the conduction-band bottom its energy is below zero, so it would form until it had pushed the Fermi level back.", "The size correction reaches 1.9 eV in the first supercell, so the energy at a charge of −5 is less sure. Each charge's spin was chosen at a k-point that splits degenerate levels, and in PBEsol unless another came close there, so a higher one may be the true one. Only the nearest neighbours are listed, so longer bonds may be left out. In such a compound of Nb, HSE06's gap may be too wide as well as too narrow, and the levels' depths err with it. The edges' error also passes into the formation energies of charged states, and of those with a shallow or localised carrier."]}, "run_times": {"this_property": ["Our DFT code, r²SCAN single point, 11 runs: from 4 s (14 atoms, 60 k-points) to 2.0 min (69 atoms, 1 k-point, spin-polarised, charged cell) on 4 vCPUs, summing to 8.2 min.", "Our DFT code, HSE06 single point with band energies (14 atoms, 36 k-points, bands at 7 k-points): 54 s on 16 vCPUs (AMD EPYC).", "Our DFT code, r²SCAN single point with band energies, 2 runs (14 atoms, 120 k-points): 5 s (bands at 4 k-points) and 21 s (bands at 15 k-points) on 4 vCPUs.", "Our DFT code, r²SCAN DFPT Γ-point phonons, permittivity and Born charges with their ground state (14 atoms, 60 k-points, further k-points of its own for the field's response): 16 s on 16 vCPUs (AMD EPYC).", "pydefect, finite-size charge corrections, 124 runs: 2 to 6 s each on 4 vCPUs, summing to 5.5 min.", "Its runs, timed or not, include those on the perfect crystal, and any on an element, but not those behind its hull of competing phases."]}}